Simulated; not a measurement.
{"formula": "ZnInGaO4", "space_group": "R3m", "property": "point defect", "of": {"defect": "Rh on In's site"}, "method": {"name": "DD-RSH-CAM supercell at one k-point, with the atoms relaxed from where r²SCAN left them after a search in PBEsol, and corrected for its size, with r²SCAN's changes of energy in a larger supercell of 175 atoms", "program": "VASP 6.6.1, with our DFT code for the band gap and the permittivities, and pydefect 0.10.1 for the correction", "known_error": "Only four levels of V to Ni in semiconductors were checked, which were 0.5 eV from measured ones on average and up to 1.2; those tests had no larger supercell, no relaxation in the hybrid and no 4d or 5d guest. This method failed a later check on impurities of many sorts, though it would have passed without the cases in Ge. It missed 6 of 24 measured levels, and we allowed at most a fifth. With each missed one put at a band edge, it was off by 19% of the gap on average, and a guess of mid-gap by 28%. That leaves out 82 more, which it hadn't settled or hadn't been run for. Of the 17 in hosts other than Ge it missed 3, and was off by 14%, against that guess's 25%."}, "notes": ["Charges from +4 to −2 were calculated, in a supercell of 63 atoms whose images lie 9.9 Å apart. There, at one mean-value k-point, away from Γ, VASP relaxed 39 defect structures with PBEsol, and then, with r²SCAN, the best at each charge that the defect held. A relaxation stops, often at its first step in the second functional, once it is predicted to gain under 4 meV more in the first or 8 meV in the second, and that gain is counted. One that runs out of steps may have up to 50 meV left. The size correction (after Kumagai and Oba) uses a static permittivity of 9.4 to 13.0 by axis.", "Where Rh has a partly filled d or f shell, its levels are less sure, since its starting structures and spins come from semilocal functionals, and a hybrid too can misplace such a shell.", "The remaining notes are on the crystal's structure and ground state.", "The gap of an oxide of Zn, Cd, In or tetravalent Sn in r²SCAN is often half the real one."], "caution": "Some of these results are doubtful; see the notes after them.", "structure": {"cell": {"a": 3.311, "c": 25.764}, "sites": [["Zn", "3a", 0, 0, 0], ["In", "3a", 0, 0, 0.2157], ["Ga", "3a", 0, 0, 0.4316], ["O", "3a", 0, 0, 0.0977], ["O", "3a", 0, 0, 0.3553], ["O", "3a", 0, 0, 0.5074], ["O", "3a", 0, 0, 0.9235]], "relaxed_in": "r²SCAN", "starting_structure": "a calculated one from the Materials Project"}, "values": {"host_band_gap_eV": 4.47, "stable_charges": [4, 1, 0], "further_charges_may_be_stable": true, "transition_levels": [{"charges": "+4/+1", "above_valence_band_eV": 0.8, "below_conduction_band_eV": 3.67}, {"charges": "+1/0", "above_valence_band_eV": 1.95, "below_conduction_band_eV": 2.52}], "capture_of_a_carrier": {"charge_before": 1, "captures": "electron", "zero_phonon_line_eV": 2.52, "relaxation_energy_eV": 0.78, "mean_phonon_energy_meV": 71, "huang_rhys_factor": 11.0, "classical_barrier_to_nonradiative_capture_eV": 0.98, "emission_peak_if_radiative_eV": 1.74, "emission_width_at_300_K_eV": 0.59}}, "ground_state": {"method": "r²SCAN", "program": "our DFT code", "energy_above_hull_meV_per_atom": 22, "magnetic_order": "none"}, "notes_on_the_results": {"notes": ["VASP then relaxed the perfect cell and six of the defect's structures in DD-RSH-CAM, on the same lattice. The perfect cell's atoms moved by up to 0.02 Å, which gained 0.05 eV, and the defect's structures were given the same moves beforehand. The valence-band top is the perfect cell's highest level, moved by r²SCAN's step from its k-point to the true top. The gap of 4.47 eV is DD-RSH-CAM's by our DFT code on r²SCAN's structure, plus the 0.05 eV by which relaxing widened it at the cell's k-point. DD-RSH-CAM's share of exact exchange falls from 100% at short range to 24% at long range, which is the inverse of the crystal's electronic permittivity, and is half way between at 0.3 Å.", "With r²SCAN, VASP also relaxed the states that are stable or nearly so in a larger supercell, of 175 atoms whose images lie 12.8 Å apart, and corrected them likewise. That changed their energies by −0.06 eV at +2, −0.03 eV at +1 and −0.04 eV at 0. DD-RSH-CAM wasn't run in that cell, and its energies at those charges are given the same changes.", "As the Fermi level rises through the gap, the defect's charge goes from +4 to +1, then 0. (+4/+1) lies 0.80 eV above the valence-band top and 3.67 eV below the conduction-band bottom. It takes more than one electron at once (negative U), and there the charge +3 lies 0.62 eV higher and +2 lies 0.15 eV higher. (+1/0) lies 1.95 eV above the valence-band top and 2.52 eV below the conduction-band bottom. No negative state was found to be stable in the gap.", "Counting from the valence-band top, the study from r²SCAN's energies, in HSE06's gap of 3.0 eV, has (+2/+1) at 0.58 eV; (+1/0) at 1.37 eV. That puts (+2/+1) 2.43 eV and (+1/0) 1.64 eV below HSE06's conduction-band bottom.", "At a charge of 0, it has 6 O at 2.07 Å, where In had 6 O at 2.18 Å. At a charge of +1, with one unpaired electron and 90% of the atoms' spin on one Rh, it has 6 O at 1.99 to 2.03 Å, where In had 6 O at 2.18 Å. At a charge of +4, with four unpaired electrons and 81% of the atoms' spin on one Rh and two O, it has 6 O at 1.93 to 2.01 Å, where In had 6 O at 2.18 Å.", "The defect's own relaxation in DD-RSH-CAM gained 1.36 eV at +4, 0.71 eV at +3, 0.13 eV at +2, 0.05 eV at +1 and 0.01 eV at 0.", "At a charge of +1 the defect can capture an electron from the conduction-band bottom, which frees 2.52 eV. The atoms then move, by 1.2 amu^½ Å in mass-weighted distance, and give 0.78 eV to phonons, so the emission peaks at 1.74 eV. Of that relaxation, 0.33 eV is the correction for the cell's size, mostly for the ions' polarisation beyond it. The motion and its forces are only those within the cell. By the forces that set off that motion, the phonons' mean energy is 71 meV, and so the Huang–Rhys factor is 11. That makes the band 0.55 eV wide at half its height in the cold, and 0.59 eV at 300 K. The two states' parabolas cross 0.98 eV up, which is the classical barrier to capture without light. Any error in DD-RSH-CAM's gap passes into these energies. Stiff modes rule the phonons' mean energy, so the Huang–Rhys factor is a lower bound. This isn't the light of a transition within Rh's own d or f shells, which wasn't calculated. This hybrid's light wasn't checked against measurement.", "No charge more positive than +4 was calculated, though it may reach one, so a level may be missing. Each charge's spin was chosen at a k-point that splits degenerate levels, and in PBEsol unless another came close there, so a higher one may be the true one. An electron that might trap itself beside it wasn't sought. Only the nearest neighbours are listed, so longer bonds may be left out.", "In the study in r²SCAN, the last hole at a charge of +4 is bound hardly more deeply, if at all, than one that traps itself in the perfect crystal, which gains perhaps 0.25 eV with its self-interaction avoided. So it may belong or pass to the host, and that charge may not be stable. In our tests on nine oxides of Zn, Cd or main-group metals, DD-RSH-CAM's gap was always wider than the measured one, by 0.7 eV on average. So this gap may be too wide, and levels may lie nearer one edge or both than is given.", "The functionals r²SCAN, HSE06 and DD-RSH-CAM agree that this defect can turn positive (a donor level), but not on its charges: in r²SCAN and HSE06 it is stable at a charge of +2, +1 and 0; in DD-RSH-CAM at +4, +1 and 0. A level counts here however deep it is, and needn't dope the crystal. In HSE06 a state at a disputed charge isn't counted, so that difference may not be real. Further charges may be stable in DD-RSH-CAM. Of the levels that can be compared, (+2/+1) differs most: r²SCAN and HSE06 put it 19% and 1% of the way up their gaps, and differ by 18% of the gap. These results aren't independent: each hybrid starts from r²SCAN's structures and spins and tries no other charge, and r²SCAN takes HSE06's band edges.", "Across a series of dopants on In's site in this crystal, r²SCAN, HSE06 and DD-RSH-CAM only partly agree on the trend of the levels that all three give as values. Among 10 dopants, 23 pairs of those levels have the same charges and lie at least 5% of the gap apart in some functional, and all three put 18 of these pairs in the same order. That leaves out any level that one of them doesn't settle, on which they may agree less. On whether a dopant can turn positive, negative, both or neither anywhere in the gap, they agree for 10 of the 11 whose stable charges all three give."]}, "run_times": {"this_property": ["Our DFT code, r²SCAN DFPT permittivity and Born charges with their ground state (7 atoms, 256 k-points, further k-points of its own for the field's response): 12 s on 16 vCPUs (AMD EPYC).", "Our DFT code, RPA@r²SCAN dielectric matrix at one q-point with its ground state (7 atoms, 16 k-points, 732 empty bands, 150 eV screening cutoff): 9 s on 4 vCPUs (AMD EPYC).", "Our DFT code, DD-RSH-CAM single point (7 atoms, 121 k-points): 15 s on 16 vCPUs (AMD EPYC).", "Our DFT code, DD-RSH-CAM's screened stand-in single point with band energies (7 atoms, 121 k-points, bands at 3 k-points): 36 s on 16 vCPUs (AMD EPYC).", "Our DFT code, r²SCAN single point (7 atoms, 121 k-points): 4 s on 4 vCPUs (AMD EPYC).", "Our DFT code, HSE06 single point with band energies (7 atoms, 121 k-points, bands at 3 k-points): 31 s on 16 vCPUs (AMD EPYC).", "Our DFT code, r²SCAN single point with band energies (7 atoms, 432 k-points, bands at 4 k-points): 5 s on 4 vCPUs (AMD EPYC).", "Our DFT code, r²SCAN DFPT Γ-point phonons, permittivity and Born charges with their ground state (7 atoms, 256 k-points, further k-points of its own for the field's response): 15 s on 16 vCPUs (AMD EPYC).", "pydefect, finite-size charge corrections, 49 runs: 2 to 3 s each on 4 vCPUs, summing to 2.0 min.", "Its runs, timed or not, include those on the perfect crystal, and the semilocal search for the defect's structures."]}}